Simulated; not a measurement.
{"formula": "Ti6CoBi2", "space_group": "P-62m", "property": "electric field gradients and quadrupole couplings", "method": {"name": "r²SCAN", "program": "dft", "known_error": "In our tests on 74 crystals, none a known magnet or with a U, 83 quadrupole couplings lay typically 10% from the measured ones, but small ones can be far off, and in four salts with nearly degenerate d orbitals Fe's Mössbauer splittings were mostly 1.6 to 3 times too large."}, "notes": ["The gradients are for atoms at rest. Vzz is the tensor's principal value of largest size. A coupling is the size of eQVzz/h, for the isotope's tabulated quadrupole moment Q (Stone, IAEA, INDC(NDS)-0833, 2021, and for Bi arXiv:2503.19488). A site's number counts its element's sites in the structure's order. The gradients are calculated with harder PAW data than usual, which can change the gradients at elements other than Bi by about a tenth.", "Spin–orbit coupling is left out, which can move the gradients at and beside Bi. In our tests it moved some heavy elements' by next to nothing, and Bi's in Bi₂Se₃ by over half.", "The remaining notes are on the crystal's structure and ground state.", "r²SCAN puts the magnetic metals Cr, Fe and Co too low in energy beside many of their compounds, so one that has been made can seem unstable, most of all where that element is among its competing phases.", "r²SCAN can give a metal moments that are too large, or that the real one lacks, and can choose the wrong order."], "caution": "Some of these results are doubtful; see the notes after them.", "values": {"sites": {"Ti1": {"Vzz_1e21_V_per_m2": 3.37, "asymmetry": 0.96, "isotope": "49Ti", "quadrupole_coupling_size_MHz": 20.1, "highest_NQR_line_MHz": 3.88}, "Ti2": {"Vzz_1e21_V_per_m2": -2.05, "asymmetry": 0.33, "isotope": "49Ti", "quadrupole_coupling_size_MHz": 12.2, "highest_NQR_line_MHz": 2.59}, "Co": {"Vzz_1e21_V_per_m2": 5.76, "asymmetry": 0.03, "isotope": "59Co", "quadrupole_coupling_size_MHz": 58.5, "highest_NQR_line_MHz": 12.5}, "Bi": {"Vzz_1e21_V_per_m2": 14.0, "asymmetry": 0.15, "Vzz_axis": "along c", "isotope": "209Bi", "quadrupole_coupling_size_MHz": 143, "highest_NQR_line_MHz": 23.7}}}, "structure": {"cell": {"a": 7.389, "c": 3.49}, "sites": [["Ti", "3f", 0.378, 0, 0], ["Ti", "3g", 0.7702, 0, 0.5], ["Co", "1a", 0, 0, 0], ["Bi", "2d", "1/3", "2/3", 0.5]], "relaxed_in": "r²SCAN", "starting_structure": "a calculated one from the Alexandria database"}, "ground_state": {"method": "r²SCAN", "program": "dft", "energy_above_hull_meV_per_atom": 35, "magnetic_order": "antiferromagnetic"}, "notes_on_the_results": {"notes": ["By Löwdin's projections, Bi's p orbital along the axis of Vzz holds 1.23 electrons, and the two across it 1.33 each on average. These counts move charge from anions to cations, so they compare only between sites with like neighbours, and to about 0.03 electron. In our tests an imbalance of under 0.2 electron followed the gradient poorly.", "At Ti1, Ti2 and Co, a coarser mesh of k-points may change the gradient by up to a quarter, or by 0.04 × 10²¹ V/m² where it is small.", "The gradients are those of the magnetic state, whose order, uneven filling of the orbitals or slight distortion can give a site a gradient or an asymmetry that the structure's symmetry forbids. Where it makes a site's atoms differ, the largest is given. Vzz runs from −2.05 to −1.97 at Ti2. An NQR line leaves out the hyperfine field of that order, which would split it.", "Where the asymmetry is near 1, Vzz's sign and axis say little.", "The remaining notes are on the crystal's structure and ground state.", "In its magnetic order, a distortion strains the crystal by up to 0.3% and shifts atoms by up to 0.02 Å, which is averaged out in the structure that is given."]}, "run_times": {"this_property": ["r²SCAN single point with electric field gradients, 2 runs (18 atoms, spin-polarised, 800 eV cutoff): 4.4 min (256 k-points) and 8.2 min (600 k-points) on 16 vCPUs.", "r²SCAN single point (18 atoms, 256 k-points, spin-polarised): 87 s on 16 vCPUs (AMD EPYC).", "Together these used 3.7 vCPU-hours."]}}